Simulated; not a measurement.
{"formula": "Mg2AgAu4Al", "space_group": "R-3m", "property": "plasma frequency and Fermi velocity", "method": {"name": "r²SCAN", "program": "The DFT code and BoltzTraP2 26.3.1", "known_error": "In our tests on 28 metals, its plasma frequencies missed the measured ones by 13% in the median and were mostly too high, most of all in the magnets Fe and FeSn, at 1.7 and 2.6 times the measured."}, "notes": ["BoltzTraP2 interpolated the bands from 396 irreducible k-points. The sums over the Fermi surface are at 300 K, without spin–orbit coupling. The plasma frequency is Drude's, unscreened. All electrons are taken to have one mean free path λ, which isn't calculated. Correlations that make electrons heavier are left out."], "values": {"plasma_frequency_eV": 7.49, "rms_fermi_velocity_1e5_m_per_s": 12.2, "resistivity_times_mean_free_path_1e-16_ohm_m2": 11.0, "lowest_plasma_frequency_eV": 6.91, "highest_plasma_frequency_eV": 7.77, "resistivity_times_mean_free_path_along_best_axis_1e-16_ohm_m2": 10.4, "resistivity_times_mean_free_path_along_worst_axis_1e-16_ohm_m2": 12.7}, "structure": {"cell": {"a": 4.576, "c": 22.545}, "sites": [["Mg", "6c", 0, 0, 0.2555], ["Ag", "3a", 0, 0, 0], ["Au", "6c", 0, 0, 0.1314], ["Au", "6c", 0, 0, 0.3834], ["Al", "3b", 0, 0, 0.5]], "relaxed_in": "r²SCAN", "starting_structure": "a calculated one from the Alexandria database"}, "ground_state": {"method": "r²SCAN", "program": "dft", "energy_above_hull_meV_per_atom": 1, "magnetic_order": "none"}, "notes_on_the_results": {"notes": ["The plasma frequency is 7.77 eV in the ab plane and 6.91 along c, with a root mean square of 7.49. On their own k-mesh, these sums have 0.25 states per eV and atom at the Fermi level.", "The resistivity times λ is 10.4 × 10⁻¹⁶ Ω m² in the ab plane and 12.7 along c, with a harmonic mean of 11.0."]}, "run_times": {"this_property": ["r²SCAN single point with band energies, 2 runs (8 atoms, 392 k-points): 16 s (bands at 58 k-points) and 25 s (bands at 144 k-points) on 4 vCPUs (AMD EPYC).", "r²SCAN single point with band energies, 3 runs (8 atoms, 392 k-points): from 11 s (bands at 320 k-points) to 15 s (bands at 396 k-points) on 16 vCPUs (AMD EPYC), summing to 40 s.", "BoltzTraP2, band interpolation and Boltzmann transport, 3 runs (8 atoms, 5 bands): from 11 s (58 irreducible k-points) to 14 s (396 irreducible k-points) on 4 vCPUs (AMD EPYC), summing to 39 s.", "Together these used 16 vCPU-minutes."]}}